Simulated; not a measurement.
{"molecule": "(SiF3)2O", "what": "The cross section and rate for the ionisation of hexafluorodisiloxane by electrons, with its polarisability, in the gas", "formula": "F6OSi2", "smiles": "F[Si](F)(F)O[Si](F)(F)F", "about": "Each species is calculated as one molecule in vacuum, in its lowest form found. Molecules are chosen to fill series, and some have never been made.", "series": ["The ions of siloxanes, in the gas"], "method": {"structure": "The lowest form found of the neutral, a singlet, from starts that the learned potential OrbMol-v2 proposed. It was relaxed in ωB97X-D3(BJ), in PySCF.", "cross_section": "The binary-encounter-Bethe (BEB) model of Kim and Rudd (Phys. Rev. A 50, 3954), a formula with no fitted constant, on the binding and kinetic energies of Hartree–Fock orbitals from PySCF 2.15.1. Those are in def2-TZVP. The level with the largest share (97%) of the orbital that ωB97X-D3(BJ)'s ion lacks is moved to ωB97M-V's vertical ionisation energy, as is any that lies above that, and the others keep Hartree–Fock's energies, which are often too deep. The rates depend strongly on those levels, so they're rougher than the peak. It's the total over all the ions that a collision gives, but leaves out excitation followed by autoionisation. Orbitals of like energies are listed together. Atoms beyond Ne have that basis uncontracted, and SBKJC core potentials, after Huo and Kim (Chem. Phys. Lett. 319, 576). Ionisation from those cores is left out.", "on_G₀W₀'s_levels": "The same sum, on ωB97X-D3(BJ)'s orbitals in that basis, with their binding energies from PySCF's G₀W₀ (density-fitted, by analytic continuation), and with no level moved. Each estimates a band of the photoelectron spectrum, without spin–orbit coupling, though beyond about 20 eV a real band often breaks up into satellites. Levels that DFT puts deeper than 40 eV only keep DFT's energies, and are marked so. A level's make-up is Löwdin's, in the free atoms' orbitals.", "dipole_and_polarisability": "ωB97M-V without its VV10 term, in PySCF, with all electrons in x2c-TZVPPall and diffuse functions. The polarisability is the electronic part alone, from the dipole in small static fields."}, "checks_against_measurements": ["On 13 measured peak cross sections of main-group molecules (etchants, CO2 and halides of Si, Ga, Ge and Sn), BEB on Hartree–Fock's levels is off by a mean of 1.54 Å² (20.6%), and it misses the limits that were set beforehand (20% in values, 50% in their differences, and 85% of those with the right sign). Its mean signed error is -9.8%, and its largest is 3.71 Å². Its differences between related molecules are 38% off, and 10 of the 11 that are clearly not zero have the right sign. On those 13, BEB on G₀W₀'s levels is off by 22.7%, and misses the limits too. On 7 more (alcohols, oxides of nitrogen and C2H2), which are too few to judge, the two are off by 12.5% and 20.6%, or 16.1% and 19.5% with a rough value for SiMe4.", "The rates, and the cross sections away from the peak, aren't checked.", "On 240 measured photoelectron bands up to 20 eV, of 50 small closed-shell molecules with no metal (matched in order), G₀W₀ is off by a mean of 0.24 eV (1.6%) and at most 1.0 eV, which passes the limit of 3% that was set beforehand. On 58 measured first bands of closed shells, many with heavy atoms, G₀W₀ is off by a mean of 0.15 eV (1.3%) and at most 0.5 eV, which passes the limit of 3% that was set beforehand. Radicals' aren't checked.", "On 16 measured polarisabilities (of hydrides, halides, three metallocenes and OsO4), ωB97M-V is off by a mean of 0.31 Å³ (3.6%), which passes the limit of 6% that was set beforehand, as do its trends. Its mean signed error is -2.2%, and its largest is 0.93 Å³. Its differences between related molecules are 11% off, and 23 of the 23 that are clearly not zero have the right sign."], "vertical_ionisation_energy_eV": {"ωB97M-V": 14.41, "PBE0-D3(BJ)": 14.04, "r²SCAN-D4": 13.45, "B2GP-PLYP-D3(BJ)": 14.66, "CCSD(T)": 14.74}, "Hartree–Fock_orbitals_[binding_eV,kinetic_eV,electrons]": [[16.6, 67.4, 2, "moved to the ionisation energy"], [16.8, 68.1, 2], [18.4, 88.5, 4], [19.0, 83.3, 10], [19.7, 80.1, 10], [21.1, 76.1, 8], [21.5, 67.7, 2], [22.7, 72.6, 2], [24.1, 57.1, 2], [38.7, 73.0, 2], [44.7, 102.3, 12], [561.4, 794.2, 2], [716.6, 1013.4, 12]], "BEB_cross_section_Å²": {"15 eV": 0.0198, "20 eV": 0.432, "30 eV": 3.46, "50 eV": 7.27, "70 eV": 9.07, "100 eV": 10.0, "200 eV": 9.51, "500 eV": 6.42, "1000 eV": 4.12}, "its_peak": {"eV": 122, "Å²": 10.2}, "BEB_rate_coefficient_for_Maxwellian_electrons_m³_per_s": {"kT = 2 eV": {"value": 9e-18, "with_the_methods'_highest_and_lowest_ionisation_energies": [8.1e-18, 1.2e-17]}, "kT = 3 eV": {"value": 2e-16, "with_the_methods'_highest_and_lowest_ionisation_energies": [1.9e-16, 2.4e-16]}, "kT = 5 eV": {"value": 3.2e-15, "with_the_methods'_highest_and_lowest_ionisation_energies": [3.1e-15, 3.4e-15]}, "kT = 10 eV": {"value": 3.3e-14, "with_the_methods'_highest_and_lowest_ionisation_energies": [3.2e-14, 3.4e-14]}}, "on_G₀W₀'s_levels": {"G₀W₀_levels_[binding_eV,kinetic_eV,electrons,make-up]": [[15.0, 74.5, 4, "64% O 2p, 34% F 2p"], [16.3, 90.6, 4, "100% F 2p"], [16.9, 85.4, 6, "92% F 2p"], [17.1, 80.5, 4, "82% F 2p"], [17.6, 80.5, 8, "95% F 2p"], [17.9, 76.4, 2, "87% F 2p"], [19.1, 76.2, 8, "85% F 2p"], [19.6, 69.2, 2, "64% F 2p, 22% O 2p"], [20.7, 73.5, 2, "80% F 2p"], [22.1, 55.0, 2, "44% O 2p, 30% F 2p"], [33.3, 74.4, 2, "74% O 2s"], [38.5, 105.6, 8, "88% F 2s"], [39.3, 96.1, 4, "80% F 2s"], [524.8, 793.7, 2, "100% O 1s", "DFT's"], [674.8, 1012.8, 12, "100% F 1s", "DFT's"]], "BEB_cross_section_Å²": {"15 eV": 0.00298, "20 eV": 1.07, "30 eV": 4.78, "50 eV": 9.04, "70 eV": 10.9, "100 eV": 11.9, "200 eV": 11.0, "500 eV": 7.31, "1000 eV": 4.66}, "its_peak": {"eV": 116, "Å²": 11.9}, "BEB_rate_coefficient_for_Maxwellian_electrons_m³_per_s": {"kT = 2 eV": 1.7e-17, "kT = 3 eV": 3.6e-16, "kT = 5 eV": 4.9e-15, "kT = 10 eV": 4.5e-14}, "agreement": "Its first level, at 14.89 eV, is 3% above ωB97M-V's vertical ionisation energy. Its peak is 17% above that on Hartree–Fock's levels, and its rate at kT = 3 eV is 76% above theirs."}, "in_ωB97M-V": {"dipole_moment_D": 0.23, "mean_polarisability_Å³": 6.64}, "atoms_in_ωB97X-D3(BJ)_Å": "F 0.000 0.000 0.000; Si 0.723 -0.794 1.144; F 0.921 0.158 2.379; F -0.181 -2.003 1.581; O 2.141 -1.318 0.609; Si 3.409 -2.288 0.757; F 3.384 -3.381 -0.371; F 3.393 -3.004 2.157; F 4.731 -1.453 0.624", "run_times": ["ωB97X-D3(BJ) relaxations of a neutral species, with its vibrations, and its single points in four functionals and with spin–orbit coupling, and its ions at that structure, its Hartree–Fock orbitals and its dipole in small fields, in PySCF (9 atoms): 596 s on 8 vCPUs (AMD EPYC).", "ωB97X-D3(BJ) single points of a neutral and its cation, with the neutral's Hartree–Fock orbitals and G0W0 levels, in PySCF (9 atoms): 103 s on 8 vCPUs (AMD EPYC)."]}